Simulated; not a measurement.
{"material": "amorphous Ta₅₁Te₄₉ oxide", "family": "optical oxide films and glasses", "design": {"base": "Ta", "second": "Te", "second_percent": 49, "third": null, "third_percent": 0, "fourth": null, "fourth_percent": 0}, "nominal_atomic_percent": {"O": 69.28, "Ta": 15.67, "Te": 15.05}, "method": "One cell of this glass, which learned potentials quenched from the melt and DFT then relaxed. One cell's values scatter about the glass's. Springs kept the hot anions from pairing. So fast a quench leaves more disorder than a real glass has, and the composition may really crystallise or unmix. VASP then calculated the cells in r²SCAN+rVV10 at one k-point, without spin. A learned potential proposes how the ions follow a strain or a field, and directions in which it slides are pinned. That can leave one cell's modulus a fifth too high. The moduli are Voigt's averages, an upper bound. Neighbours are counted within 1.32 times the cation's usual distance to its three nearest anions, and their means are over the cations. The mean bond length averages each kind of bond's median. The formation energy is from the elements' crystals and molecules, with no correction. The electrons' responses are plain r²SCAN's. The spectrum is of independent electrons on a finer mesh, with the empty bands raised by HSE06's shift. Tauc's line is fitted where α is 30,000 to 200,000 per cm, and no gap is given where it ends well below the cells' lowest transitions. The index is at 633 nm, from ε∞ in a finite field, with that spectrum's dispersion.", "check_against_measurements": {"summary": "Against measurements on dense films and bulk glasses of oxides and oxynitrides, this method's mean error, and its root-mean-square error in a change, were: density 1% low and 5% (45 cases); Young's modulus 18% low and 21% (29 cases); index 1% high and 3% (34 cases); dielectric constant κ 3% low and 37% (76 cases); Tauc gap 13% low and 23% (31 cases, and 1 with no value). Over amorphous materials of all sorts, they were 1% high and 2% for 50 bond lengths, and 1% high and 13% for 53 coordination numbers. No formation energy or thermal conductivity was compared.", "properties": {"density": {"bar": "met", "least_change_taken_as_resolved": "12%"}, "Young's modulus": {"bar": "missed, with an error in a change of 21% (23% among films), against a bar of 11% and 64% for predicting no change", "least_change_taken_as_resolved": "26%"}, "refractive index": {"bar": "missed, with an error in a change of 4.1% among films, against a bar of 3.5% and 19% for predicting no change", "least_change_taken_as_resolved": "7%"}, "dielectric constant κ": {"bar": "missed, with an error in a change of 37% (45% among films), against a bar of 15% and 90% for predicting no change", "least_change_taken_as_resolved": "57%"}, "Tauc gap": {"bar": "missed, with an error in a change of 23%, against a bar of 9% and 39% for predicting no change", "least_change_taken_as_resolved": "26%"}, "mean bond length": {"bar": "missed, with an error in a change of 2.7% among films, against a bar of 2% and 22% for predicting no change", "least_change_taken_as_resolved": "4%"}, "mean coordination number": {"bar": "missed, with an error in a change of 13% (15% among films), against a bar of 10% and 69% for predicting no change", "least_change_taken_as_resolved": "17%"}}}, "atoms_in_the_cell": {"O": 72, "Ta": 16, "Te": 16}, "density_g_per_cm3": 6.443, "youngs_modulus_gpa": 57.587, "mean_coordination": 4.844, "mean_bond_length_angstrom": 1.958, "formation_energy_ev_per_atom": -2.125, "bulk_modulus_gpa": 46.779, "shear_modulus_gpa": 22.237, "failures": [], "structure_from_the_learned_potential": {"cubic_cell_side_angstrom": 11.592, "positions_angstrom": {"O": [[7.526, 6.937, 2.509], [1.755, 6.874, 9.661], [9.959, 4.733, 6.255], [5.978, 5.955, 10.065], [0.528, 0.668, 6.873], [8.872, 7.336, 10.451], [2.921, 9.499, 4.612], [8.391, 5.008, 11.449], [10.689, 7.304, 8.287], [9.319, 9.378, 7.076], [6.308, 8.787, 3.466], [3.16, 4.613, 5.566], [9.544, 1.728, 5.576], [5.686, 3.627, 11.55], [3.099, 8.747, 10.731], [1.144, 5.875, 7.116], [7.846, 0.259, 3.117], [0.092, 8.957, 3.987], [10.799, 4.659, 0.787], [7.408, 3.252, 6.134], [3.883, 11.282, 7.746], [4.173, 7.209, 3.045], [9.704, 8.863, 1.21], [7.694, 5.617, 4.707], [3.556, 3.964, 1.145], [10.342, 11.142, 4.666], [0.074, 2.054, 0.553], [6.702, 11.077, 0.913], [1.548, 4.227, 9.151], [9.245, 11.424, 0.613], [4.993, 10.907, 3.071], [9.599, 9.859, 9.937], [5.56, 8.766, 0.701], [7.482, 1.565, 11.017], [4.575, 8.714, 8.145], [1.715, 9.909, 8.476], [0.464, 0.747, 9.609], [9.145, 2.48, 1.652], [2.877, 11.44, 10.363], [5.394, 5.911, 1.089], [6.69, 7.719, 5.894], [7.153, 3.621, 9.266], [4.513, 3.041, 3.609], [9.949, 4.045, 3.572], [0.143, 9.627, 6.443], [1.653, 6.823, 3.769], [6.825, 0.751, 5.341], [0.352, 2.988, 5.449], [1.505, 0.331, 4.309], [4.009, 0.572, 5.075], [6.378, 2.122, 2.008], [5.248, 10.437, 10.165], [11.158, 1.66, 3.21], [11.398, 6.638, 10.867], [10.327, 4.784, 9.23], [2.103, 10.143, 2.143], [6.645, 10.741, 7.738], [7.431, 8.078, 8.426], [4.874, 1.274, 11.569], [4.649, 2.408, 6.559], [8.241, 9.59, 4.599], [4.208, 3.317, 9.484], [2.24, 2.278, 10.939], [0.527, 7.773, 1.572], [5.852, 1.35, 8.477], [3.283, 1.104, 2.21], [0.839, 4.106, 2.945], [5.599, 10.217, 5.679], [3.356, 7.294, 6.061], [0.642, 9.493, 11.42], [9.608, 7.549, 4.831], [2.563, 6.496, 0.919]], "Ta": [[6.174, 9.015, 7.273], [6.043, 2.286, 10.054], [4.535, 2.429, 1.654], [7.905, 1.176, 1.262], [5.284, 0.44, 6.836], [3.01, 11.136, 3.492], [10.99, 3.137, 1.906], [1.566, 7.744, 11.341], [10.189, 9.412, 5.291], [6.589, 10.669, 4.041], [5.749, 7.519, 2.0], [7.781, 7.588, 4.332], [11.427, 1.14, 4.957], [0.194, 5.785, 8.957], [3.483, 9.985, 9.284], [9.27, 8.43, 8.73]], "Te": [[3.055, 5.75, 7.071], [3.43, 2.514, 5.102], [9.84, 6.287, 0.449], [4.898, 10.796, 0.395], [8.547, 9.763, 0.037], [2.488, 2.607, 9.084], [11.383, 4.632, 4.643], [4.525, 5.092, 11.188], [8.135, 4.981, 6.421], [8.019, 2.127, 4.61], [0.135, 9.592, 1.804], [0.123, 10.873, 8.073], [1.667, 8.217, 5.158], [1.248, 0.643, 11.337], [7.78, 5.409, 9.694], [2.864, 5.797, 2.711]]}}, "structure_relaxed_by_dft": {"cubic_cell_side_angstrom": 11.621, "positions_angstrom": {"O": [[7.572, 7.055, 2.441], [1.818, 6.59, 9.888], [9.757, 4.78, 6.327], [6.066, 5.925, 10.082], [0.488, 0.571, 6.928], [8.707, 7.328, 10.539], [3.096, 9.532, 4.611], [8.638, 4.918, 11.348], [10.445, 7.31, 8.367], [9.149, 9.364, 7.086], [6.254, 8.79, 3.502], [3.187, 4.644, 5.614], [9.553, 1.777, 5.645], [5.788, 3.636, 11.59], [3.019, 8.764, 10.666], [1.248, 6.146, 7.208], [7.866, 0.193, 3.08], [11.487, 9.029, 3.831], [10.894, 4.799, 0.958], [7.304, 3.227, 6.041], [3.894, 11.316, 7.704], [4.271, 7.037, 3.151], [9.845, 8.852, 1.198], [7.574, 5.618, 4.652], [3.629, 3.981, 1.122], [10.334, 11.213, 4.828], [0.175, 2.183, 0.612], [6.689, 11.12, 0.832], [2.146, 4.047, 8.25], [9.249, 11.372, 0.689], [5.027, 10.959, 3.057], [9.363, 9.911, 10.028], [5.437, 8.828, 0.77], [7.573, 1.545, 11.063], [4.465, 8.766, 8.1], [1.656, 9.911, 8.453], [0.249, 0.615, 9.679], [9.22, 2.467, 1.66], [2.855, 11.613, 10.202], [5.455, 5.957, 1.022], [6.69, 7.743, 5.918], [7.261, 3.645, 9.285], [4.566, 3.106, 3.653], [9.923, 4.03, 3.668], [11.618, 9.531, 6.524], [1.717, 6.89, 3.843], [6.879, 0.721, 5.338], [0.281, 2.998, 5.577], [1.533, 0.346, 4.386], [4.083, 0.646, 5.073], [6.442, 2.116, 2.031], [5.181, 10.441, 10.19], [11.203, 1.684, 3.276], [11.31, 6.833, 10.924], [10.996, 4.569, 9.26], [2.106, 10.224, 2.211], [6.624, 10.734, 7.771], [7.249, 8.055, 8.511], [4.876, 1.3, 11.618], [4.593, 2.442, 6.632], [8.269, 9.577, 4.524], [4.374, 3.224, 9.559], [2.025, 2.484, 10.562], [0.623, 7.862, 1.634], [5.929, 1.347, 8.483], [3.336, 1.161, 2.271], [0.787, 4.14, 3.118], [5.597, 10.256, 5.686], [3.413, 7.255, 6.04], [0.681, 9.506, 11.455], [9.56, 7.502, 4.911], [2.634, 6.57, 1.008]], "Ta": [[6.1, 9.03, 7.259], [6.183, 2.307, 10.059], [4.611, 2.443, 1.681], [7.967, 1.153, 1.279], [5.32, 0.446, 6.838], [3.042, 11.199, 3.52], [11.033, 3.174, 1.987], [1.538, 7.76, 11.442], [10.229, 9.392, 5.238], [6.612, 10.682, 4.045], [5.745, 7.542, 2.009], [7.769, 7.587, 4.331], [11.457, 1.137, 5.036], [0.185, 6.078, 8.95], [3.43, 10.035, 9.27], [9.055, 8.538, 8.737]], "Te": [[3.097, 5.64, 7.207], [3.447, 2.569, 5.101], [9.834, 6.319, 0.507], [4.882, 10.858, 0.383], [8.527, 9.71, 0.167], [2.837, 2.411, 8.828], [11.315, 4.626, 4.778], [4.592, 5.063, 11.215], [7.924, 4.985, 6.384], [8.07, 2.116, 4.62], [0.12, 9.67, 1.841], [0.027, 10.827, 8.119], [1.959, 8.199, 5.26], [1.272, 0.816, 11.235], [7.861, 5.484, 9.708], [2.853, 5.799, 2.758]]}}, "run_times": ["melt and quench on the learned potential PET-MAD-S 1.6 (with VASP's single points, to correct its pressure), 6 runs (101 to 104 atoms): 7,932 to 11,819 s each on 4 vCPUs (AMD EPYC, Intel Xeon).", "r²SCAN+rVV10 relaxation in VASP, 6 runs (101 to 104 atoms): 480 to 1,740 s each on 16 vCPUs (AMD EPYC, Intel Xeon).", "r²SCAN response to a field in VASP, 4 runs (101 to 104 atoms): 2,056 to 3,101 s each on 16 vCPUs (AMD EPYC).", "r²SCAN+rVV10 force constants in VASP, 4 runs (101 to 104 atoms): 688 to 1,068 s each on 16 vCPUs (AMD EPYC).", "r²SCAN+rVV10 elastic constants in VASP, 6 runs (101 to 104 atoms): 789 to 1,578 s each on 16 vCPUs (AMD EPYC).", "HSE06 levels in VASP, 4 runs (101 to 104 atoms): 231 to 328 s each on 16 vCPUs (AMD EPYC, Intel Xeon).", "r²SCAN optical spectrum in VASP, 4 runs (101 to 104 atoms): 528 to 1,117 s each on 16 vCPUs (AMD EPYC, Intel Xeon)."]}